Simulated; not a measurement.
{"formula": "FeGeF6", "space_group": "P-1", "property": "orbital make-up of the electronic states", "method": {"name": "r²SCAN+U (U = 2.5 eV on Fe), with Löwdin's projections of the states", "program": "our DFT code", "known_error": "In our tests on eleven compounds of Cr to Ni, VASP's U, which acts on other orbitals than our DFT code's, gave the d states 1 to 9 points more of the valence edge, in one made the lowest empty state another band's, and moved the d states' centre up by up to 0.4 eV and the anion's p down by up to 0.6 in the five where those were compared, while another choice of orbitals often changes a share by 10 to 60% of itself."}, "notes": ["Our DFT code projects the states on free atoms' orbitals, made orthogonal by Löwdin's method, and our own script averages over energy, so counts and shares are approximate.", "A shell's centre is the mean energy of the middle 80% of its filled states, over all its element's atoms, and its marks are the means around their 10% and 90% points. Its count includes its share of the bonds, so a formally empty shell has one too.", "What a shell has below the lowest energy that is counted, as in the 2s bands of N, O and F, is left out, so its count can be short.", "Energies are from the valence-band top, and states are counted down to −12 eV, or −17 for Ge 4s. A shell may have gaps between its marks, so its centre is a mean and needn't be a level. Weight in a distant band can pull a mark far out, and the centre too.", "The U lowers the filled states of the shell that it acts on and raises the empty ones, so these figures depend on its size.", "The shares of the highest filled and the lowest empty state are means over any states that are degenerate with them. Those within 0.3 eV can differ, since a flatter band nearby can outweigh that state.", "The remaining notes are on the crystal's structure and ground state.", "In our tests on five chlorides and bromides, the gap in r²SCAN with a U was up to 1.5 eV too narrow. We have tested no fluoride, whose gap may be several eV too narrow.", "r²SCAN+U can choose the wrong magnetic order, or give one to a crystal that really has none."], "caution": "Some of these results are doubtful; see the notes after them.", "structure": {"cell": {"a": 4.952, "b": 4.975, "c": 5.347, "alpha": 62.94, "beta": 62.58, "gamma": 61.02}, "sites": [["Fe", "1a", 0, 0, 0], ["Ge", "1h", 0.5, 0.5, 0.5], ["F", "2i", 0.1418, 0.391, 0.7349], ["F", "2i", 0.267, 0.852, 0.276], ["F", "2i", 0.4024, 0.7268, 0.731]], "relaxed_in": "r²SCAN+U (U = 2.5 eV on Fe)", "starting_structure": "a calculated one from the Alexandria database"}, "values": {"filled_shells": {"Fe 3d": {"electrons_per_atom": 6.1, "centre_eV": -3.28, "lower_mark_eV": -6.5, "upper_mark_eV": -0.3}, "Ge 4s": {"electrons_per_atom": 0.5, "centre_eV": -10.37, "lower_mark_eV": -10.5, "upper_mark_eV": -9.4}, "Ge 4p": {"electrons_per_atom": 0.7, "centre_eV": -7.51, "lower_mark_eV": -8.1, "upper_mark_eV": -5.3}, "F 2p": {"electrons_per_atom": 5.6, "centre_eV": -5.36, "lower_mark_eV": -8.0, "upper_mark_eV": -3.9}}, "shares_within_0.3_eV_of_the_valence_band_top_percent": {"Fe 3d": 94, "F 2p": 5}, "shares_within_0.3_eV_of_the_conduction_band_bottom_percent": {"Ge 4s": 32, "F 2p": 12, "Fe 3d": 8, "Ge 4p": 1, "the rest": 47}, "shares_of_the_highest_filled_state_percent": {"Fe 3d": 94, "F 2p": 6}, "shares_of_the_lowest_empty_state_percent": {"Ge 4s": 33, "F 2p": 11, "Fe 3d": 3, "the rest": 53}}, "ground_state": {"method": "r²SCAN+U", "program": "our DFT code", "energy_above_hull_meV_per_atom": 0, "magnetic_order": "antiferromagnetic"}, "notes_on_the_results": {"notes": ["The rest of the states lies in shells that aren't named, such as most elements' outer s, or in no orbital, as between the atoms. At the conduction-band bottom it is so large that the named shells are a poor description. Most metals' empty p shells aren't projected on, so their neighbours' counts and shares take in part of that weight.", "The remaining notes are on the crystal's structure and ground state.", "The electrons with a U may settle in several states, and this is the lowest that a search found in this cell."]}, "run_times": {"this_property": ["Our DFT code, r²SCAN+U single point with density of states (16 atoms, 100 k-points, 968-point k-mesh for the density of states, spin-polarised): 66 s on 16 vCPUs (AMD EPYC)."]}}